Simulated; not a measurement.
{"formula": "GdWO4Br", "space_group": "P-1", "property": "Mössbauer parameters", "of": {"nucleus": "155Gd"}, "method": {"name": "r²SCAN", "program": "dft", "known_error": "In our tests its isomer shifts missed 17 measured ones by 0.02 mm/s on average, of a range of 0.7."}, "notes": ["The parameters are for atoms at rest. Velocities are for the γ ray of 86.5 keV. The coupling is eQVzz, for the ground level's tabulated quadrupole moment Q of +1270 mb (Stone, IAEA, INDC(NDS)-0833, 2021). A site's number counts its element's sites in the structure's order.", "The isomer shift is against a source in SmPd₃, from the density at the nucleus by a straight line that is fitted to the measured shifts of 17 sites. Thirteen of those sites are in closely related silicides, and none is in an oxide. In our tests on three metals, Vzz was 0.4 to 1.6 times the measured one.", "Spin–orbit coupling is left out, which can move the gradients at and beside Gd and W. In our tests it moved some heavy elements' by next to nothing, and Bi's in Bi₂Se₃ by over half.", "The gradients are those of the magnetic state, whose order, uneven filling of the orbitals or slight distortion can give a site a gradient or an asymmetry that the structure's symmetry forbids.", "Where the asymmetry is near 1, the signs and Vzz's axis say little.", "The remaining notes are on the crystal's structure and ground state.", "The gap in r²SCAN is typically 20 to 30% too narrow, by our tests.", "r²SCAN can choose the wrong magnetic order, or give one to a crystal that really has none."], "caution": "The crystal's structure or ground state is in some doubt; see the notes after the results.", "structure": {"cell": {"a": 6.968, "b": 7.311, "c": 11.032, "alpha": 104.19, "beta": 107.91, "gamma": 93.75}, "sites": [["Gd", "2i", 0.1185, 0.3432, 0.2332], ["Gd", "2i", 0.1573, 0.1157, 0.7318], ["W", "2i", 0.2274, 0.8147, 0.133], ["W", "2i", 0.2694, 0.5904, 0.6261], ["O", "2i", 0.099, 0.013, 0.1803], ["O", "2i", 0.1316, 0.6425, 0.1985], ["O", "2i", 0.1577, 0.7871, 0.7007], ["O", "2i", 0.1606, 0.7323, 0.9592], ["O", "2i", 0.164, 0.5065, 0.4503], ["O", "2i", 0.2231, 0.4081, 0.6981], ["O", "2i", 0.4654, 0.3488, 0.332], ["O", "2i", 0.5054, 0.1241, 0.7944], ["Br", "2i", 0.2395, 0.0004, 0.4799], ["Br", "2i", 0.313, 0.2841, 0.0201]], "relaxed_in": "r²SCAN", "starting_structure": "a calculated one from the Materials Project"}, "values": {"sites": {"Gd1": {"isomer_shift_mm_per_s": 0.58, "quadrupole_coupling_mm_per_s": 5.87, "Vzz_1e21_V_per_m2": 13.3, "asymmetry": 0.98}, "Gd2": {"isomer_shift_mm_per_s": 0.59, "quadrupole_coupling_mm_per_s": -6.07, "Vzz_1e21_V_per_m2": -13.8, "asymmetry": 0.73, "Vzz_axis": "at 23° to its shortest bond (to O)"}}, "mean_isomer_shift_mm_per_s": 0.58}, "ground_state": {"method": "r²SCAN", "program": "dft", "energy_above_hull_meV_per_atom": 0, "magnetic_order": "ferrimagnetic", "kind_of_order_is_decided_in_this_method": false}, "notes_on_the_results": {"notes": ["At Gd1 the asymmetry is so near 1 that the quadrupole coupling and Vzz have no sign.", "No hyperfine field is given, since in our tests at Eu and Gd its contact part was 3 to 8 times the whole measured field.", "The remaining notes are on the crystal's structure and ground state.", "The magnetic order is undecided, since the lowest states are too close to rank with confidence. Its opposed Gd moments are equal, as in an antiferromagnet, and it counts as ferrimagnetic only because no symmetry relates their sites."]}, "run_times": {"this_property": ["r²SCAN single point with electric field gradients (28 atoms, 84 k-points, spin-polarised): 89 s on 16 vCPUs (AMD EPYC)."]}}